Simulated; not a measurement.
{"formula": "NaYbF4", "space_group": "P1", "property": "magnetic ground state among collinear orders", "method": {"name": "r²SCAN", "program": "dft", "known_error": "On compounds of Ce, Yb and the actinides in our tests, it told rightly whether a magnet has a net moment or is an antiferromagnet in 29 of 41, and gave moments to 30 of 43 that have no magnetic order. Its competing phases and elements may have used any of our builds. Put on one zero, their energies agreed within 0.13 meV per atom in nine of ten, but about one magnetic run in fifty ended in another state."}, "notes": ["The moments are spins alone, and a site's is that within a sphere whose radius is about 0.4 of its atom's shortest bond.", "A label such as Yb1 counts that element's sites, in the structure's order.", "The values with spin–orbit coupling rest on a further run, with no atom moved and the spins started along c. All the others leave it out.", "r²SCAN binds trivalent Yb too weakly, by about 0.6 eV for each Yb atom beyond its usual error, and divalent YbCl₂ by 0.4, in our tests against measurement. It also puts Yb's filled 4f levels too high, which narrows the gap of a compound of divalent Yb or closes it.", "Beside the open 4f shell of trivalent Ce, Eu or Yb, the gap in r²SCAN usually opens at the 4f levels, and was 4 to 8 times too narrow in our tests on five oxides.", "With spin–orbit coupling a gap in r²SCAN is usually too narrow, so it needn't be nearer the real one than the gap without."], "caution": "Some of these results are doubtful; see the notes after them.", "structure": {"cell": {"a": 5.919, "b": 6.844, "c": 6.847, "alpha": 60.95, "beta": 64.5, "gamma": 64.4}, "sites": [["Na", "1a", 0, 0, 0], ["Na", "1a", -0.0007, 0.4806, 0.4894], ["Na", "1a", 0.6649, 0.4217, 0.2315], ["Yb", "1a", 0.3353, 0.4949, 0.823], ["Yb", "1a", 0.3342, 0.9975, 0.319], ["Yb", "1a", 0.6704, 0.9159, 0.73], ["F", "1a", 0.0897, 0.7339, 0.5525], ["F", "1a", 0.0935, 0.2404, 0.0667], ["F", "1a", 0.3153, 0.8839, 0.7035], ["F", "1a", 0.3137, 0.3772, 0.2008], ["F", "1a", 0.3793, 0.2749, 0.6399], ["F", "1a", 0.3883, 0.819, 0.0927], ["F", "1a", 0.5845, 0.6254, 0.4541], ["F", "1a", 0.6091, 0.1297, 0.9457], ["F", "1a", 0.6931, 0.5424, 0.8245], ["F", "1a", 0.695, 0.0041, 0.3592], ["F", "1a", 0.931, 0.1558, 0.5186], ["F", "1a", 0.9299, 0.7024, 0.9733]], "relaxed_in": "r²SCAN", "starting_structure": "a guess, made by putting other elements into another crystal's structure, and relaxing or resizing it with learned potentials"}, "values": {"magnetic_order": "ferromagnetic", "kind_of_order_is_decided_in_this_method": false, "net_moment_μB_per_formula_unit": 1.0, "magnetisation_T": 0.17, "site_moments_μB": {"Yb1": 0.98, "Yb2": 0.98, "Yb3": 0.98}, "with_spin_orbit": {"sizes_of_spin_moments_μB": {"Yb": 0.9}, "net_spin_moment_μB_per_formula_unit": 0.92}, "without_it_on_the_same_k_points": {"sizes_of_spin_moments_μB": {"Yb": 0.98}, "net_spin_moment_μB_per_formula_unit": 1.0}, "list_of_orders": [{"order": "parallel spins", "energy_meV_per_magnetic_atom": 0}, {"order": "spins opposed in none of the Yb1–Yb2 pairs at 3.45 Å, all at 3.49 Å, half of the Yb2–Yb3 pairs at 3.81 Å, 1/3 of the Yb1–Yb3 pairs at 3.83 Å and none of the Yb1–Yb2 pairs at 5.89 Å", "energy_meV_per_magnetic_atom": 0.1}, {"order": "spins opposed in none of the Yb1–Yb2 pairs at 3.45 Å, none at 3.49 Å, none of the Yb2–Yb3 pairs at 3.81 Å, 1/3 of the Yb1–Yb3 pairs at 3.83 Å and all of the Yb1–Yb2 pairs at 5.89 Å", "energy_meV_per_magnetic_atom": 0.1}, {"order": "spins opposed in all of the Yb1–Yb2 pairs at 3.45 Å, none at 3.49 Å, none of the Yb2–Yb3 pairs at 3.81 Å, 1/3 of the Yb1–Yb3 pairs at 3.83 Å and none of the Yb1–Yb2 pairs at 5.89 Å", "energy_meV_per_magnetic_atom": 0.1}]}, "ground_state": {"method": "r²SCAN", "program": "dft", "energy_above_hull_meV_per_atom": 5}, "notes_on_the_results": {"notes": ["By their coarse meshes of k-points, the list's energies can be several meV off.", "The lowest orders that were compared lie within 1 meV per magnetic atom of each other, so in this method the crystal would order only below about 10 K, if at all, unless other pairs of spins couple more strongly.", "The crystal lies 5 meV per atom above another structure of this formula, one from the Materials Project in space group I4_1/amd.", "The magnetic order is undecided, since the lowest states are too close to rank with confidence. One of them has opposed spins and no net moment, and the values are for another.", "This is the lowest state found from 33 collinear starts. The list's distances and energies, per Yb, are from rougher runs with fewer k-points, on the structure relaxed from parallel spins. With the full k-points, and relaxed only where that promised a gain, the best other state lies 0.1 meV per Yb higher. In the rougher runs, an opposed order at +0.1 meV per Yb has a gap in r²SCAN that is 0.05 eV wider than parallel spins'. The list leaves out further states, from +0.1 up."]}}